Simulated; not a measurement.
{"material": "Zn(0001) on RuB₂(110) (ruthenium diboride structure)", "family": "metal films on borides", "design": {"metal": "Zn(0001)", "substrate": "RuB2(110)"}, "interface": "Zn(0001) on RuB₂(110) (ruthenium diboride structure)", "metal_structure": "hcp", "model": "A clean film on a clean face, at 0 K. It is strained to a common cell with at least six of its atoms to a layer, and never to a smaller one or a multiple of that, even where the two lattices match, so it usually meets the face at many different sites. The work of adhesion is the work to part them, or twice the metal's surface energy if that is less. The contact angle follows from it by the Young–Dupré equation.", "method": "r²SCAN+rVV10 with PAW at 450 eV, in the DFT code. The learned potential PET-MAD searched for the face's reconstruction and the film's placing, and DFT relaxed the lowest that it found, with the ceramic's lower half held and the film's outer layers rigid. There is no dipole correction. Each material's crystal and surface energy, and an insulator's band edges, were calculated once beforehand, and aren't among this design's timed runs.", "check_against_measurements": {"summary": "The work of adhesion was compared with published wetting, mostly read at second hand (Samsonov 1973, Passerone 2006 and 2007, and others). Nearly all is of liquid drops, whose works were divided by 0.78, the median ratio of the liquids' measured tensions to the calculated surface energies. On 18 pairs, changes were 1.21 J/m² off, against 1.36 for predicting none. All 18 were calculated to wet fully, though 13 were measured at over 90°, perhaps on oxidised faces. Each value is then twice the metal's surface energy, whatever the substrate. With one disputed pair, Cu on TiB₂, the method is no better than predicting no change. The height is unchecked. Those pairs are all on TiB₂, ZrB₂ and HfB₂, so the other borides are unchecked, as are films of Sb, Bi and compounds.", "properties": {"work of adhesion": {"bar": "missed, with an error in a change of 1.21 J/m² where at most 0.45 was allowed, and 55% of signs right where 80% were needed", "least_change_taken_as_resolved": "1.3 J/m²"}}}, "work_of_adhesion_J_per_m2": 1.15, "work_to_part_J_per_m2": 1.99, "work_to_part_before_sides_relax_J_per_m2": 2.26, "work_to_part_by_PET_MAD_J_per_m2": 1.6, "given_back_as_sides_relax_J_per_m2": {"film": 0.1, "ceramic": 0.16}, "contact_angle_degrees": 0, "metal_surface_energy_J_per_m2": 0.58, "ceramic_surface_energy_mean_of_both_faces_J_per_m2": 2.53, "first_layer_above_highest_ceramic_atom_angstrom": 1.89, "first_layer_to_nearest_ceramic_atom": {"Zn–B": {"least_angstrom": 2.15, "mean_angstrom": 2.39, "film_atoms": 11, "film_atoms_near_the_least": 8, "near_means_within_angstrom": 0.35}, "Zn–Ru": {"least_angstrom": 2.59, "mean_angstrom": 2.77, "film_atoms": 11, "film_atoms_near_the_least": 10, "near_means_within_angstrom": 0.35}}, "in_the_top_angstrom_of_a_cell_of_the_bare_face": "4 B and 2 Ru", "area_angstrom2": 65.9, "film_principal_strains": [0.0322, -0.0214], "angle_as_laid_between_film_shortest_in_plane_bond_and_face_shortest_repeat_degrees": 10.9, "k_mesh": [4, 3, 1], "crystals": ["RuB₂ is indexed in Pmmn, with a = 2.862 Å, b = 4.634 Å, c = 4.035 Å, as DFT relaxed it. It started from the Crystallography Open Database's entry 1510818, which PET-MAD relaxed first."], "structure_relaxed_by_PET_MAD": {"cell_angstrom": [[-5.447, 4.035, 0.0], [-5.447, -8.07, 0.0], [0.0, 0.0, 28.097]], "elements": ["B", "B", "B", "B", "B", "B", "Ru", "Ru", "Ru", "Ru", "Ru", "Ru", "B", "B", "B", "B", "B", "B", "B", "B", "B", "B", "B", "B", "Ru", "Ru", "Ru", "Ru", "Ru", "Ru", "B", "B", "B", "B", "B", "B", "B", "B", "B", "B", "B", "B", "Ru", "Ru", "Ru", "Ru", "Ru", "Ru", "B", "B", "B", "B", "B", "B", "B", "B", "B", "B", "B", "B", "Ru", "Ru", "Ru", "Ru", "Ru", "Ru", "B", "B", "B", "B", "B", "B", "Zn", "Zn", "Zn", "Zn", "Zn", "Zn", "Zn", "Zn", "Zn", "Zn", "Zn", "Zn", "Zn", "Zn", "Zn", "Zn", "Zn", "Zn", "Zn", "Zn", "Zn", "Zn", "Zn", "Zn", "Zn", "Zn", "Zn", "Zn", "Zn", "Zn", "Zn", "Zn", "Zn", "Zn", "Zn", "Zn", "Zn", "Zn", "Zn", "Zn", "Zn", "Zn", "Zn", "Zn"], "positions_angstrom": [[-7.119, -2.593, 5.5], [-7.119, -6.628, 5.5], [-7.119, 1.442, 5.5], [-4.396, -5.475, 5.5], [-4.396, 2.594, 5.5], [-4.396, -1.441, 5.5], [-7.941, -0.614, 5.904], [-7.941, -4.648, 5.904], [-2.494, -0.614, 5.904], [-5.218, -7.455, 5.906], [-5.218, 0.614, 5.906], [-5.218, -3.42, 5.906], [-5.989, -1.441, 6.182], [-5.989, -5.476, 6.182], [-5.989, 2.594, 6.182], [-8.714, -2.593, 6.18], [-3.267, 1.442, 6.18], [-3.267, -2.593, 6.18], [-5.612, -2.57, 7.791], [-5.612, -6.604, 7.791], [-5.612, 1.465, 7.791], [-8.335, -1.465, 7.791], [-8.335, -5.5, 7.791], [-2.888, -1.465, 7.791], [-6.379, -0.609, 8.297], [-6.379, -4.644, 8.297], [-0.932, -0.609, 8.297], [-9.101, -3.425, 8.296], [-3.655, 0.609, 8.296], [-3.655, -3.425, 8.296], [-4.43, -5.498, 8.753], [-4.43, 2.572, 8.753], [-4.43, -1.463, 8.753], [-7.154, -2.572, 8.753], [-7.154, -6.607, 8.753], [-7.154, 1.463, 8.753], [-9.546, -2.573, 10.241], [-4.086, 1.465, 10.235], [-4.102, -2.573, 10.221], [-6.823, -1.466, 10.23], [-6.818, -5.501, 10.242], [-1.366, -1.46, 10.224], [-4.869, -4.654, 10.718], [-4.866, 3.42, 10.704], [-4.875, -0.614, 10.685], [-7.595, -3.426, 10.703], [-2.138, 0.616, 10.724], [-7.607, 0.612, 10.662], [-8.36, -1.467, 11.199], [-8.366, -5.502, 11.225], [-2.92, -1.467, 11.164], [-5.645, -2.572, 11.187], [-5.641, -6.611, 11.226], [-5.643, 1.465, 11.176], [-7.998, -2.576, 12.726], [-2.578, 1.463, 12.772], [-2.566, -2.568, 12.678], [-5.312, -5.502, 12.748], [-5.296, 2.554, 12.729], [-5.303, -1.464, 12.704], [-3.326, -4.627, 13.189], [-8.838, -4.645, 13.192], [-3.343, -0.61, 13.077], [-6.042, -3.45, 13.155], [-6.07, -7.474, 13.24], [-6.102, 0.58, 13.056], [-6.845, -1.465, 13.58], [-6.877, -5.483, 13.635], [-1.427, -1.463, 13.508], [-9.577, -2.58, 13.493], [-4.172, 1.398, 13.577], [-4.147, -2.579, 13.483], [-10.874, 1.953, 15.438], [-7.874, -1.326, 15.613], [-7.362, -4.025, 15.423], [-10.302, -0.626, 15.417], [-9.845, -3.33, 15.543], [-9.289, -5.791, 15.649], [-12.241, -2.488, 15.711], [-11.858, -4.968, 15.645], [-11.272, -7.505, 15.681], [-14.337, -4.262, 15.724], [-8.252, 1.298, 15.275], [-6.362, -1.072, 17.861], [-8.829, -0.332, 17.911], [-8.294, -2.906, 17.721], [-11.283, 0.394, 17.799], [-10.755, -2.15, 17.9], [-10.314, -4.725, 17.846], [-13.261, -1.412, 17.927], [-12.815, -4.007, 17.929], [-12.348, -6.575, 17.906], [-9.86, -7.311, 17.997], [-9.361, 2.183, 17.814], [-10.808, 1.886, 20.227], [-7.837, -1.416, 20.227], [-7.342, -3.983, 20.227], [-10.312, -0.682, 20.227], [-9.817, -3.25, 20.227], [-9.322, -5.817, 20.227], [-12.293, -2.516, 20.227], [-11.798, -5.084, 20.227], [-11.303, -7.651, 20.227], [-14.274, -4.35, 20.227], [-8.332, 1.152, 20.227], [-6.351, -1.049, 22.597], [-8.827, -0.315, 22.597], [-8.332, -2.883, 22.597], [-11.303, 0.418, 22.597], [-10.808, -2.149, 22.597], [-10.312, -4.717, 22.597], [-13.284, -1.416, 22.597], [-12.788, -3.983, 22.597], [-12.293, -6.551, 22.597], [-9.817, -7.284, 22.597], [-9.322, 2.252, 22.597]]}, "structure_relaxed_by_DFT": {"cell_angstrom": [[-5.447, 4.035, 0.0], [-5.447, -8.07, 0.0], [0.0, 0.0, 28.097]], "elements": ["B", "B", "B", "B", "B", "B", "Ru", "Ru", "Ru", "Ru", "Ru", "Ru", "B", "B", "B", "B", "B", "B", "B", "B", "B", "B", "B", "B", "Ru", "Ru", "Ru", "Ru", "Ru", "Ru", "B", "B", "B", "B", "B", "B", "B", "B", "B", "B", "B", "B", "Ru", "Ru", "Ru", "Ru", "Ru", "Ru", "B", "B", "B", "B", "B", "B", "B", "B", "B", "B", "B", "B", "Ru", "Ru", "Ru", "Ru", "Ru", "Ru", "B", "B", "B", "B", "B", "B", "Zn", "Zn", "Zn", "Zn", "Zn", "Zn", "Zn", "Zn", "Zn", "Zn", "Zn", "Zn", "Zn", "Zn", "Zn", "Zn", "Zn", "Zn", "Zn", "Zn", "Zn", "Zn", "Zn", "Zn", "Zn", "Zn", "Zn", "Zn", "Zn", "Zn", "Zn", "Zn", "Zn", "Zn", "Zn", "Zn", "Zn", "Zn", "Zn", "Zn", "Zn", "Zn", "Zn", "Zn"], "positions_angstrom": [[-7.119, -2.593, 5.5], [-7.119, -6.628, 5.5], [-7.119, 1.442, 5.5], [-4.396, -5.475, 5.5], [-4.396, 2.594, 5.5], [-4.396, -1.441, 5.5], [-7.941, -0.614, 5.904], [-7.941, -4.648, 5.904], [-2.494, -0.614, 5.904], [-5.218, -7.455, 5.906], [-5.218, 0.614, 5.906], [-5.218, -3.42, 5.906], [-5.989, -1.441, 6.182], [-5.989, -5.476, 6.182], [-5.989, 2.594, 6.182], [-8.714, -2.593, 6.18], [-3.267, 1.442, 6.18], [-3.267, -2.593, 6.18], [-5.612, -2.57, 7.791], [-5.612, -6.604, 7.791], [-5.612, 1.465, 7.791], [-8.335, -1.465, 7.791], [-8.335, -5.5, 7.791], [-2.888, -1.465, 7.791], [-6.379, -0.609, 8.297], [-6.379, -4.644, 8.297], [-0.932, -0.609, 8.297], [-9.101, -3.425, 8.296], [-3.655, 0.609, 8.296], [-3.655, -3.425, 8.296], [-4.43, -5.498, 8.753], [-4.43, 2.572, 8.753], [-4.43, -1.463, 8.753], [-7.154, -2.572, 8.753], [-7.154, -6.607, 8.753], [-7.154, 1.463, 8.753], [-9.544, -2.561, 10.237], [-4.082, 1.468, 10.225], [-4.105, -2.573, 10.215], [-6.828, -1.476, 10.228], [-6.818, -5.507, 10.237], [-1.366, -1.47, 10.216], [-4.876, -4.644, 10.729], [-4.863, 3.426, 10.714], [-4.878, -0.617, 10.688], [-7.6, -3.428, 10.727], [-2.138, 0.61, 10.722], [-7.609, 0.606, 10.673], [-8.364, -1.462, 11.207], [-8.362, -5.509, 11.218], [-2.915, -1.478, 11.152], [-5.643, -2.568, 11.193], [-5.642, -6.607, 11.218], [-5.632, 1.464, 11.158], [-7.973, -2.572, 12.73], [-2.556, 1.467, 12.752], [-2.536, -2.579, 12.691], [-5.281, -5.503, 12.741], [-5.253, 2.541, 12.719], [-5.262, -1.457, 12.704], [-3.284, -4.626, 13.171], [-8.8, -4.648, 13.141], [-3.293, -0.611, 13.032], [-5.994, -3.432, 13.14], [-6.036, -7.474, 13.173], [-6.051, 0.58, 13.016], [-6.802, -1.456, 13.617], [-6.841, -5.492, 13.659], [-1.386, -1.479, 13.507], [-9.542, -2.569, 13.563], [-4.122, 1.385, 13.629], [-4.093, -2.556, 13.558], [-10.919, 1.938, 15.496], [-7.888, -1.353, 15.595], [-7.37, -4.047, 15.402], [-10.316, -0.675, 15.383], [-9.847, -3.34, 15.55], [-9.311, -5.792, 15.633], [-12.249, -2.511, 15.666], [-11.875, -5.004, 15.614], [-11.331, -7.523, 15.601], [-14.343, -4.243, 15.616], [-8.398, 1.251, 15.53], [-6.399, -1.027, 17.792], [-8.861, -0.286, 17.805], [-8.317, -2.882, 17.701], [-11.306, 0.424, 17.722], [-10.77, -2.116, 17.806], [-10.334, -4.694, 17.771], [-13.272, -1.382, 17.829], [-12.833, -3.959, 17.81], [-12.367, -6.53, 17.813], [-9.877, -7.265, 17.851], [-9.392, 2.269, 17.763], [-10.825, 1.904, 20.058], [-7.854, -1.397, 20.058], [-7.358, -3.965, 20.058], [-10.33, -0.664, 20.058], [-9.834, -3.231, 20.058], [-9.339, -5.799, 20.058], [-12.31, -2.498, 20.058], [-11.815, -5.065, 20.058], [-11.32, -7.633, 20.058], [-14.291, -4.332, 20.058], [-8.349, 1.17, 20.058], [-6.368, -1.03, 22.428], [-8.844, -0.297, 22.428], [-8.349, -2.864, 22.428], [-11.32, 0.437, 22.428], [-10.825, -2.131, 22.428], [-10.33, -4.698, 22.428], [-13.3, -1.397, 22.428], [-12.805, -3.965, 22.428], [-12.31, -6.532, 22.428], [-9.834, -7.266, 22.428], [-9.339, 2.271, 22.428]]}, "work_of_adhesion_is_capped": "The calculated work to part is larger than the metal's own work of cohesion, so the work of adhesion is the latter. The work to part is the interface's, and a margin of under about 0.1 J/m² doesn't settle which would break first.", "run_times": ["search of a film's placings with PET-MAD (116 atoms): 75 s on 16 vCPUs (AMD EPYC).", "r²SCAN+rVV10 relaxation of a slab, 5 runs (44 to 116 atoms): 40 to 378 s each on 16 vCPUs (AMD EPYC, Intel Xeon)."]}